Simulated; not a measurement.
{"formula": "C9H19B10N", "space_group": "P-1", "property": "electric field gradients and quadrupole couplings", "method": {"name": "r²SCAN+rVV10", "program": "dft", "known_error": "In our tests on 74 crystals, 83 quadrupole couplings of various elements lay typically 10% from the measured ones, and within 25% four times in five, though small ones can be far off."}, "notes": ["The gradients are for atoms at rest. Vzz is the tensor's principal value of largest size. A coupling is the size of eQVzz/h, for the isotope's tabulated quadrupole moment Q (Stone, IAEA, INDC(NDS)-0833, 2021). A site's number counts its element's sites in the structure's order.", "Our tests had no ²H, and no ¹⁴N in a molecule. Where water or a CH₃, NH₃ or NH₄ group turns, a measured coupling is an average, and can be far smaller.", "The remaining notes are on the crystal's structure and ground state.", "In a crystal of molecules, the gap in r²SCAN+rVV10 was typically 35 to 45% narrower than by G₀W₀ in our tests."], "caution": "Some of these results are doubtful; see the notes after them.", "values": {"sites": {"C1": {"Vzz_1e21_V_per_m2": 3.27, "asymmetry": 0.12}, "C2": {"Vzz_1e21_V_per_m2": 3.03, "asymmetry": 0.2}, "C3": {"Vzz_1e21_V_per_m2": -2.16, "asymmetry": 0.36}, "C4": {"Vzz_1e21_V_per_m2": 3.08, "asymmetry": 0.06}, "C5": {"Vzz_1e21_V_per_m2": 3.01, "asymmetry": 0.12}, "C6": {"Vzz_1e21_V_per_m2": 2.9, "asymmetry": 0.23}, "C7": {"Vzz_1e21_V_per_m2": 2.28, "asymmetry": 0.5}, "C8": {"Vzz_1e21_V_per_m2": -2.24, "asymmetry": 0.98}, "C9": {"Vzz_1e21_V_per_m2": 2.45, "asymmetry": 0.61}, "H1": {"Vzz_1e21_V_per_m2": 2.05, "asymmetry": 0.02, "isotope": "2H", "quadrupole_coupling_size_MHz": 0.142, "highest_NQR_line_MHz": 0.107}, "H2": {"Vzz_1e21_V_per_m2": 2.03, "asymmetry": 0.01, "isotope": "2H", "quadrupole_coupling_size_MHz": 0.14, "highest_NQR_line_MHz": 0.106}, "H3": {"Vzz_1e21_V_per_m2": 2.88, "asymmetry": 0.05, "isotope": "2H", "quadrupole_coupling_size_MHz": 0.199, "highest_NQR_line_MHz": 0.152}, "H4": {"Vzz_1e21_V_per_m2": 2.11, "asymmetry": 0.01, "isotope": "2H", "quadrupole_coupling_size_MHz": 0.146, "highest_NQR_line_MHz": 0.11}, "H5": {"Vzz_1e21_V_per_m2": 2.82, "asymmetry": 0.08, "isotope": "2H", "quadrupole_coupling_size_MHz": 0.195, "highest_NQR_line_MHz": 0.15}, "H6": {"Vzz_1e21_V_per_m2": 2.9, "asymmetry": 0.07, "isotope": "2H", "quadrupole_coupling_size_MHz": 0.2, "highest_NQR_line_MHz": 0.153}, "H7": {"Vzz_1e21_V_per_m2": 3.55, "asymmetry": 0.14, "isotope": "2H", "quadrupole_coupling_size_MHz": 0.245, "highest_NQR_line_MHz": 0.192}, "H8": {"Vzz_1e21_V_per_m2": 2.64, "asymmetry": 0.06, "isotope": "2H", "quadrupole_coupling_size_MHz": 0.183, "highest_NQR_line_MHz": 0.14}, "H9": {"Vzz_1e21_V_per_m2": 2.87, "asymmetry": 0.06, "isotope": "2H", "quadrupole_coupling_size_MHz": 0.198, "highest_NQR_line_MHz": 0.152}, "H10": {"Vzz_1e21_V_per_m2": 2.06, "asymmetry": 0.04, "isotope": "2H", "quadrupole_coupling_size_MHz": 0.142, "highest_NQR_line_MHz": 0.108}, "H11": {"Vzz_1e21_V_per_m2": 3.65, "asymmetry": 0.15, "isotope": "2H", "quadrupole_coupling_size_MHz": 0.252, "highest_NQR_line_MHz": 0.198}, "H12": {"Vzz_1e21_V_per_m2": 2.06, "asymmetry": 0.02, "isotope": "2H", "quadrupole_coupling_size_MHz": 0.143, "highest_NQR_line_MHz": 0.108}, "H13": {"Vzz_1e21_V_per_m2": 2.9, "asymmetry": 0.07, "isotope": "2H", "quadrupole_coupling_size_MHz": 0.2, "highest_NQR_line_MHz": 0.154}, "H14": {"Vzz_1e21_V_per_m2": 2.02, "asymmetry": 0.0, "isotope": "2H", "quadrupole_coupling_size_MHz": 0.14, "highest_NQR_line_MHz": 0.105}, "H15": {"Vzz_1e21_V_per_m2": 2.02, "asymmetry": 0.03, "isotope": "2H", "quadrupole_coupling_size_MHz": 0.14, "highest_NQR_line_MHz": 0.106}, "H16": {"Vzz_1e21_V_per_m2": 2.03, "asymmetry": 0.03, "isotope": "2H", "quadrupole_coupling_size_MHz": 0.14, "highest_NQR_line_MHz": 0.106}, "H17": {"Vzz_1e21_V_per_m2": 2.72, "asymmetry": 0.06, "isotope": "2H", "quadrupole_coupling_size_MHz": 0.188, "highest_NQR_line_MHz": 0.144}, "H18": {"Vzz_1e21_V_per_m2": 2.01, "asymmetry": 0.01, "isotope": "2H", "quadrupole_coupling_size_MHz": 0.139, "highest_NQR_line_MHz": 0.104}, "H19": {"Vzz_1e21_V_per_m2": 2.09, "asymmetry": 0.0, "isotope": "2H", "quadrupole_coupling_size_MHz": 0.144, "highest_NQR_line_MHz": 0.108}, "B1": {"Vzz_1e21_V_per_m2": -1.81, "asymmetry": 0.15, "Vzz_axis": "at 15° to the line to its nearest atom, an H", "isotope": "11B", "quadrupole_coupling_size_MHz": 1.78, "highest_NQR_line_MHz": 0.891}, "B2": {"Vzz_1e21_V_per_m2": -1.62, "asymmetry": 0.52, "Vzz_axis": "towards a neighbouring H", "isotope": "11B", "quadrupole_coupling_size_MHz": 1.59, "highest_NQR_line_MHz": 0.832}, "B3": {"Vzz_1e21_V_per_m2": -1.18, "asymmetry": 0.09, "Vzz_axis": "towards a neighbouring H", "isotope": "11B", "quadrupole_coupling_size_MHz": 1.16, "highest_NQR_line_MHz": 0.58}, "B4": {"Vzz_1e21_V_per_m2": -1.6, "asymmetry": 0.49, "Vzz_axis": "towards a neighbouring H", "isotope": "11B", "quadrupole_coupling_size_MHz": 1.57, "highest_NQR_line_MHz": 0.818}, "B5": {"Vzz_1e21_V_per_m2": -1.29, "asymmetry": 0.05, "Vzz_axis": "towards a neighbouring H", "isotope": "11B", "quadrupole_coupling_size_MHz": 1.26, "highest_NQR_line_MHz": 0.632}, "B6": {"Vzz_1e21_V_per_m2": -1.59, "asymmetry": 0.53, "Vzz_axis": "at 13° to the line to its nearest atom, an H", "isotope": "11B", "quadrupole_coupling_size_MHz": 1.56, "highest_NQR_line_MHz": 0.814}, "B7": {"Vzz_1e21_V_per_m2": -1.06, "asymmetry": 0.1, "Vzz_axis": "towards a neighbouring H", "isotope": "11B", "quadrupole_coupling_size_MHz": 1.04, "highest_NQR_line_MHz": 0.523}, "B8": {"Vzz_1e21_V_per_m2": -1.76, "asymmetry": 0.22, "Vzz_axis": "at 15° to the line to its nearest atom, an H", "isotope": "11B", "quadrupole_coupling_size_MHz": 1.72, "highest_NQR_line_MHz": 0.869}, "B9": {"Vzz_1e21_V_per_m2": -1.21, "asymmetry": 0.06, "Vzz_axis": "towards a neighbouring H", "isotope": "11B", "quadrupole_coupling_size_MHz": 1.19, "highest_NQR_line_MHz": 0.594}, "B10": {"Vzz_1e21_V_per_m2": -1.57, "asymmetry": 0.52, "Vzz_axis": "at 12° to the line to its nearest atom, an H", "isotope": "11B", "quadrupole_coupling_size_MHz": 1.54, "highest_NQR_line_MHz": 0.803}, "N": {"Vzz_1e21_V_per_m2": -9.59, "asymmetry": 0.26, "isotope": "14N", "quadrupole_coupling_size_MHz": 4.74, "highest_NQR_line_MHz": 3.87}}}, "structure": {"cell": {"a": 7.218, "b": 7.684, "c": 12.451, "alpha": 81.73, "beta": 78.64, "gamma": 87.36}, "sites": [["C", "2i", 0.0368, 0.2618, 0.4219], ["C", "2i", 0.0418, 0.4994, 0.2722], ["C", "2i", 0.1293, 0.4342, 0.6736], ["C", "2i", 0.1316, 0.6713, 0.5232], ["C", "2i", 0.1233, 0.3476, 0.3196], ["C", "2i", 0.2147, 0.5211, 0.5707], ["C", "2i", 0.2204, 0.2701, 0.7218], ["C", "2i", 0.3026, 0.4439, 0.8887], ["C", "2i", 0.3148, 0.2724, 0.8378], ["H", "2i", 0.001, 0.0609, 0.6829], ["H", "2i", 0.0309, 0.7836, 0.106], ["H", "2i", 0.1012, 0.144, 0.459], ["H", "2i", 0.0812, 0.8244, 0.8915], ["H", "2i", 0.1114, 0.5642, 0.1924], ["H", "2i", 0.1985, 0.7359, 0.4428], ["H", "2i", 0.0773, 0.3849, 0.0137], ["H", "2i", 0.2321, 0.5439, 0.8383], ["H", "2i", 0.2554, 0.2965, 0.2765], ["H", "2i", 0.2639, 0.0688, 0.0135], ["H", "2i", 0.2799, 0.3488, 0.0517], ["H", "2i", 0.3094, 0.982, 0.342], ["H", "2i", 0.3455, 0.4696, 0.5268], ["H", "2i", 0.3462, 0.7964, 0.6694], ["H", "2i", 0.3671, 0.8093, 0.1272], ["H", "2i", 0.3729, 0.1742, 0.5415], ["H", "2i", 0.4473, 0.487, 0.8807], ["H", "2i", 0.4606, 0.5947, 0.3269], ["H", "2i", 0.4913, 0.1975, 0.1221], ["B", "2i", 0.1118, 0.1603, 0.8465], ["B", "2i", 0.1368, 0.0668, 0.722], ["B", "2i", 0.1839, 0.9382, 0.8438], ["B", "2i", 0.293, 0.0728, 0.9165], ["B", "2i", 0.3375, 0.9228, 0.715], ["B", "2i", 0.3564, 0.1363, 0.6385], ["B", "2i", 0.4331, 0.9269, 0.8352], ["B", "2i", 0.4614, 0.2724, 0.7125], ["B", "2i", 0.4609, 0.9486, 0.2918], ["B", "2i", 0.4885, 0.8576, 0.1669], ["N", "2i", 0.209, 0.4339, 1.0033]], "relaxed_in": "r²SCAN+rVV10", "starting_structure": "a measured one from the Crystallography Open Database"}, "ground_state": {"method": "r²SCAN+rVV10", "program": "dft", "energy_above_hull_meV_per_atom": 174, "magnetic_order": "none"}, "notes_on_the_results": {"notes": ["By Löwdin's projections, B1's p orbital along the axis of Vzz holds 0.99 electrons, and the two across it 0.65 each on average; B2's p orbital along the axis of Vzz holds 0.99 electrons, and the two across it 0.66 each on average; B8's p orbital along the axis of Vzz holds 0.99 electrons, and the two across it 0.65 each on average. These counts move charge from anions to cations, so they compare only between sites with like neighbours, and to about 0.03 electron. In our tests such counts followed large changes of a gradient, but not always those of about 10%.", "Where the asymmetry is near 1, Vzz's sign and axis say little.", "The remaining notes are on the crystal's structure and ground state.", "Its volume ends 5% smaller than in the measured structure from which it began. The calculation leaves out thermal and zero-point expansion."]}, "run_times": {"this_property": ["r²SCAN+rVV10 single point with electric field gradients (78 atoms, 72 k-points): 29 s on 16 vCPUs (AMD EPYC).", "r²SCAN+rVV10 single point (78 atoms, 72 k-points): 58 s on 16 vCPUs (AMD EPYC).", "Together these used 23 vCPU-minutes."]}}